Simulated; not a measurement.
{"formula": "Ag2PdCr2S6", "space_group": "C2/m", "property": "pair of antisites", "of": {"defect": "Cr and Pd on each other's sites", "charge": 0}, "method": {"name": "r²SCAN supercell, relaxed in a fixed cell", "program": "dft", "known_error": "It wasn't checked against measurement; in our tests larger cells changed it by up to 0.52 eV, and may change it by more where the two atoms aren't neighbours or leave their sites."}, "notes": ["Two nearby atoms of unlike elements, from among Ag, Cr and Pd, were exchanged in an antiferromagnetic supercell of 66 atoms that repeats every 10.4 Å, and all atoms were relaxed in the fixed cell.", "Only the neutral defect was calculated, though in a crystal with a gap a charged one may cost less.", "The remaining notes are on the crystal's structure and ground state.", "r²SCAN can choose the wrong magnetic order, or give one to a crystal that really has none."], "caution": "The crystal's structure or ground state is in some doubt; see the notes after the results.", "values": {"energy_to_exchange_two_nearby_atoms_eV": 0.29}, "structure": {"cell": {"a": 6.089, "b": 10.389, "c": 7.16, "beta": 96.99}, "sites": [["Ag", "4g", 0, 0.1507, 0], ["Pd", "2c", 0, 0, 0.5], ["Cr", "4h", 0, 0.3426, 0.5], ["S", "4i", 0.3542, 0, 0.6917], ["S", "8j", 0.1403, 0.1678, 0.3223]], "relaxed_in": "r²SCAN", "starting_structure": "a calculated one from the Alexandria database"}, "ground_state": {"method": "r²SCAN", "program": "dft", "energy_above_hull_meV_per_atom": 52, "magnetic_order": "antiferromagnetic"}, "notes_on_the_results": {"notes": ["The cheapest pair is Cr–Pd (3.56 Å), whose exchange takes 0.29 eV.", "The mean distance to the atoms that were nearest to each site goes from 2.40 to 2.39 Å with Pd on Cr's site (6 S) and from 2.39 to 2.40 Å with Cr on Pd's site (6 S).", "The exchanged atoms' moments: Cr +2.7 μB, against +2.7 on its own site. Each is counted in a sphere whose size follows the atom's shortest bond, so part of a change can come from that. The crystal's gap in r²SCAN is 1.02 eV, and the swap leaves no level deep in it, and no free electrons or holes. Its empty levels lie down to about 0.2 eV under the conduction band.", "A learned potential (PET-OMat) gave DFT its first guesses, and found no other low minimum by pushing the atoms around this pair, leaving aside any in which it goes back. Also relaxed: Cr–Pd (3.46 Å), 0.06 eV higher. Further pairs were relaxed only with that potential, which puts Ag–Pd (3.91 Å), Ag–Cr (4.10 Å) and Ag–Cr (4.41 Å) higher, though it can misrank them.", "The remaining notes are on the crystal's structure and ground state.", "Without a U, the gap in r²SCAN of a compound with moments on an open d shell can be several times too narrow."]}, "run_times": {"this_property": ["The learned potential PET-OMat, relaxations of a supercell with an antisite pair (66 atoms, 5 defect positions): 46 s on 16 vCPUs (Intel Xeon).", "r²SCAN relaxation in a fixed cell, 3 runs (66 atoms, 9 k-points, spin-polarised, 5 steps): 68 to 84 s each on 16 vCPUs (AMD EPYC), summing to 3.8 min.", "r²SCAN single point, 10 runs (spin-polarised): from 10 s (22 atoms, 48 k-points) to 59 s (66 atoms, 9 k-points) on 16 vCPUs (AMD EPYC), summing to 6.7 min.", "Together these used 3.0 vCPU-hours.", "Its runs, timed or not, include those on the perfect crystal."]}}